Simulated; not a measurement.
{"formula": "TiVWMo3", "space_group": "P2_1/m", "property": "electric field gradients and quadrupole couplings", "method": {"name": "r²SCAN", "program": "dft", "known_error": "In our tests on 74 crystals, 83 quadrupole couplings of various elements lay typically 10% from the measured ones, and within 25% four times in five, though small ones can be far off."}, "notes": ["The gradients are for atoms at rest. Vzz is the tensor's principal value of largest size. A coupling is the size of eQVzz/h, for the isotope's tabulated quadrupole moment Q (Stone, IAEA, INDC(NDS)-0833, 2021). A site's number counts its element's sites in the structure's order.", "Spin–orbit coupling is left out, which can move the gradients at and beside W. In our tests it moved some heavy elements' by next to nothing, and Bi's in Bi₂Se₃ by over half.", "We haven't compared a gradient at W with measurement, so the known error doesn't cover it."], "caution": "Some of these results are doubtful; see the notes after them.", "structure": {"cell": {"a": 6.961, "b": 3.127, "c": 8.878, "beta": 108.6}, "sites": [["Ti", "2e", 0.1661, 0.25, 0.2883], ["V", "2e", 0.4984, 0.25, 0.1258], ["W", "2e", 0.4946, 0.25, 0.6231], ["Mo", "2e", 0.1772, 0.25, 0.7973], ["Mo", "2e", 0.8293, 0.25, 0.962], ["Mo", "2e", 0.8344, 0.25, 0.4546]], "relaxed_in": "r²SCAN", "starting_structure": "a calculated one from the Alexandria database"}, "values": {"sites": {"Ti": {"Vzz_1e21_V_per_m2": -0.48, "asymmetry": 0.47, "isotope": "49Ti", "quadrupole_coupling_size_MHz": 2.87, "highest_NQR_line_MHz": 0.6}, "V": {"Vzz_1e21_V_per_m2": -0.4, "asymmetry": 0.14, "Vzz_axis": "along a", "isotope": "51V", "quadrupole_coupling_size_MHz": 0.508, "highest_NQR_line_MHz": 0.109}, "W": {"Vzz_1e21_V_per_m2": 7.32, "asymmetry": 0.49}, "Mo1": {"Vzz_1e21_V_per_m2": -3.15, "asymmetry": 0.09, "isotope": "95Mo", "quadrupole_coupling_size_MHz": 1.67, "highest_NQR_line_MHz": 0.501}, "Mo2": {"Vzz_1e21_V_per_m2": 2.65, "asymmetry": 0.44, "isotope": "95Mo", "quadrupole_coupling_size_MHz": 1.41, "highest_NQR_line_MHz": 0.409}, "Mo3": {"Vzz_1e21_V_per_m2": -2.62, "asymmetry": 0.88, "isotope": "95Mo", "quadrupole_coupling_size_MHz": 1.39, "highest_NQR_line_MHz": 0.375}}}, "ground_state": {"method": "r²SCAN", "program": "dft", "energy_above_hull_meV_per_atom": 32, "magnetic_order": "none"}, "notes_on_the_results": {"notes": ["At V, a coarser mesh of k-points changes the gradient by 11%.", "By Löwdin's projections, V's d orbitals hold 3.89 electrons, and dxy + dx²−y² − (dxz + dyz)/2 − dz² is −0.03, with z along the axis of Vzz. These counts move charge from anions to cations, so they compare only between sites with like neighbours, and to about 0.03 electron. A positive imbalance makes Vzz more positive, but uneven p orbitals, which aren't counted, often outweigh it.", "At Ti, W, Mo1, Mo2 and Mo3, a coarser mesh of k-points may change the gradient by up to a quarter, or by 0.04 × 10²¹ V/m² where it is small.", "Where the asymmetry is near 1, Vzz's sign and axis say little."]}, "run_times": {"this_property": ["r²SCAN single point with electric field gradients, 2 runs (12 atoms): 15 s (480 k-points) and 25 s (980 k-points) on 16 vCPUs (AMD EPYC).", "r²SCAN single point (12 atoms, 480 k-points): 13 s on 16 vCPUs (AMD EPYC).", "Together these used 14 vCPU-minutes."]}}